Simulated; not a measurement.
{"formula": "BaIn3", "space_group": "Cmcm", "property": "orbital make-up of the electronic states", "method": {"name": "r²SCAN, with Löwdin's projections of the states", "program": "our DFT code", "known_error": "In our tests on 61 crystals, our DFT code and VASP agreed within 0.05 eV on a centre and 1 point on a share nine times in ten, but another choice of orbitals often changes a share by 10 to 60% of itself, and typically moves a centre by 0.1 eV, or by 0.3 for an early metal's d and 0.7 for a metal's p."}, "notes": ["Our DFT code projects the states on free atoms' orbitals, made orthogonal by Löwdin's method, and our own script averages over energy, so counts and shares are approximate.", "A shell's centre is the mean energy of the middle 80% of its filled states, over all its element's atoms, and its marks are the means around their 10% and 90% points. Its count includes its share of the bonds, so a formally empty shell has one too.", "Energies are from the Fermi level, and states are counted down to −17 eV. A shell may have gaps between its marks, so its centre is a mean and needn't be a level. Weight in a distant band can pull a mark far out, and the centre too.", "Densities of states are of both spins, and are converged to about 5%, except beside narrow peaks and in dips. Those at the Fermi level are averaged over about 0.1 eV, so beside a steep edge they take in its tail.", "The rest of the states lies in shells that aren't named, such as most elements' outer s, or in no orbital, as between the atoms. Most metals' empty p shells aren't projected on, so their neighbours' counts and shares take in part of that weight.", "The empty d shell of Ba is projected on for the shares, and not for the counts.", "The d shell of Ba is wide enough to take in part of the neighbours' states, so its weight at the Fermi level can be too high.", "These states are calculated without spin–orbit coupling, which would split Ba 5p and In 5p."], "structure": {"cell": {"a": 5.078, "b": 12.434, "c": 7.844}, "sites": [["Ba", "4c", 0, 0.0893, 0.25], ["In", "4c", 0, 0.7965, 0.25], ["In", "8f", 0, 0.379, 0.0543]], "relaxed_in": "r²SCAN", "starting_structure": "a calculated one from the Alexandria database"}, "values": {"filled_shells": {"Ba 5p": {"electrons_per_atom": 5.9, "centre_eV": -14.19, "lower_mark_eV": -14.4, "upper_mark_eV": -13.7}, "In 5s": {"electrons_per_atom": 1.3, "centre_eV": -5.44, "lower_mark_eV": -7.9, "upper_mark_eV": -2.0}, "In 5p": {"electrons_per_atom": 2.2, "centre_eV": -2.72, "lower_mark_eV": -7.5, "upper_mark_eV": -0.7}}, "states_at_the_fermi_level_per_eV_per_atom": 0.38, "mean_states_per_eV_per_atom_in_ranges_from_the_fermi_level": {"−1.5 to 0 eV": 0.43, "−0.3 to 0 eV": 0.33, "0 to 0.3 eV": 0.48, "0 to 1.5 eV": 0.57}, "shares_at_the_fermi_level_percent": {"In 5p": 51, "Ba 5d": 32, "In 5s": 13, "the rest": 5}, "states_at_the_fermi_level_per_eV_per_atom_of_its_element": {"Ba 5d": 0.48, "In 5s": 0.066, "In 5p": 0.25}}, "ground_state": {"method": "r²SCAN", "program": "our DFT code", "energy_above_hull_meV_per_atom": 74, "magnetic_order": "none"}, "notes_on_the_results": {"notes": ["Within 1.5 eV of the Fermi level the density of states, per eV and atom and averaged over about 0.1 eV, is highest (0.79) at the lower end of that range. Within 1.5 eV of the Fermi level it is lowest (0.31) at −0.10 eV."]}, "run_times": {"this_property": ["Our DFT code, r²SCAN single point with density of states, 2 runs (8 atoms, 320 k-points, 1,764-point k-mesh for the density of states): 26 to 52 s each on 16 vCPUs.", "Of these, the runs added for the analysis of the shells (methods run: r²SCAN) used 14 vCPU-minutes.", "Of these, the runs added for the analysis of the Fermi level (methods run: r²SCAN) used 6.9 vCPU-minutes.", "A calculation may also rest on runs that weren't added for it."]}}